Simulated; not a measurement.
{"formula": "AgInTe2", "space_group": "Pna2_1", "property": "piezoelectric response", "method": {"name": "r²SCAN+rVV10, from the Berry phases and stresses of strained cells, the Born charges and the vibrations at Γ, at 0 K, with the response to a field in r²SCAN", "program": "dft", "known_error": "In our tests of r²SCAN on three crystals like wurtzite, d₃₃ was 2 to 20% from the measured one, and a soft crystal's coefficients, or those whose electrons' and atoms' parts largely cancel, can be much further off."}, "notes": ["The coefficients are the independent ones of one domain, in Voigt's notation, with x along a and y in the plane of a and b. e is for a held strain, and d for a free crystal. Both change sign in the inverted crystal.", "The values leave out spin–orbit coupling.", "The remaining notes are on the crystal's structure and ground state.", "r²SCAN+rVV10 puts Cu's and Ag's filled d levels too high, so such a compound's gap is typically 0.6 to 1.1 eV too narrow, and can close.", "With spin–orbit coupling a gap in r²SCAN+rVV10 is usually too narrow, so it needn't be nearer the real one than the gap without."], "caution": "Some of these results are doubtful; see the notes after them.", "values": {"largest_longitudinal_e_C_per_m2": 0.11, "largest_longitudinal_d_pC_per_N": 3.1, "largest_shear_d_pC_per_N": 5.8, "size_of_hydrostatic_d_pC_per_N": 0.8, "largest_longitudinal_g_mV_m_per_N": 30.3, "largest_thickness_coupling_k2_percent": 0.2, "largest_shear_thickness_coupling_k2_percent": 0.5, "largest_clamped_film_e31f_C_per_m2": 0.15, "largest_harvesting_figure_GPa": 0.22, "e_C_per_m2": {"e15": 0.06, "e24": 0.06, "e31": 0.1, "e32": 0.1, "e33": -0.11}, "d_pC_per_N": {"d15": 5.8, "d24": 5.3, "d31": 2.0, "d32": 1.9, "d33": -3.1}, "elastic_constants_GPa": {"C11": 62.1, "C12": 37.6, "C13": 30.8, "C22": 61.2, "C23": 31.1, "C33": 75.7, "C44": 11.4, "C55": 10.7, "C66": 12.8}}, "structure": {"cell": {"a": 7.846, "b": 9.11, "c": 7.488}, "sites": [["Ag", "4a", 0.0906, 0.1233, 0], ["In", "4a", 0.0777, 0.626, 0.0045], ["Te", "4a", 0.0786, 0.6299, 0.629], ["Te", "4a", 0.0852, 0.1206, 0.6298]], "relaxed_in": "r²SCAN+rVV10", "starting_structure": "a guess, made by putting other elements into another crystal's structure, and relaxing or resizing it with learned potentials"}, "ground_state": {"method": "r²SCAN+rVV10", "program": "dft", "energy_above_hull_meV_per_atom": 6, "magnetic_order": "none"}, "notes_on_the_results": {"notes": ["The longitudinal e is largest in size along c, at −0.11 C/m². Of that, +0.62 comes from the electrons with the atoms held, and −0.73 from the atoms' shifts.", "A plate's most nearly longitudinal thickness vibration has a coupling k² of up to 0.2%, with the plate's normal along c. Along it, the static permittivity with the cell held is 11.6, and the stiffness against stretching is 76 GPa. A shear thickness vibration's k² is up to 0.5%, with the normal along (x, y, z) = (0.52, 0.00, 0.86). Its motion is along (x, y, z) = (0.92, 0.00, −0.40), with an e of 0.09 C/m² in size and a stiffness at zero field of 16.4 GPa. The static permittivity along that normal is 11.5.", "In a film that its substrate holds in the plane, the transverse coefficient e₃₁,f, which is the charge on its faces for a stretch in the plane, is up to 0.15 C/m² in size, with the film's normal along c. With that normal, e₃₁,f is +0.15 C/m² for a stretch along (x, y, z) = (1.00, 0.00, 0.00), against +0.14 for one across that. Of the +0.15, −0.50 comes from the electrons with the atoms held, and +0.65 from the atoms' shifts, to which the vibration at 162 cm⁻¹ (56% In and 43% Te, by kinetic energy) gives +0.46. The harvesting figure e₃₁,f²/ε is up to 0.22 GPa, with the normal along c, where the film's relative permittivity is 11.6.", "In size, the largest longitudinal d is 3.1 pC/N, along c. The largest voltage coefficient g of a plate with electrodes on its faces, which is d over the free crystal's permittivity, both along its normal, is 30.3 mV m/N, along c. The largest shear coefficient of any cut is 5.8 pC/N in size, with the field along a, and the shear in a plane that contains the field. The hydrostatic coefficient, which is the polarisation that an equal pressure on all sides gives, is 0.8 pC/N in size. For a field along the polar axis, in whichever sense gives the larger result, the least of the three principal strain coefficients is −2.0 pC/N.", "The electrons' and the atoms' parts largely cancel, so e and the figures that follow from it are rough.", "The remaining notes are on the crystal's structure and ground state.", "The crystal lies 6 meV per atom above another structure of this formula, a measured one (COD 1509412) in space group I-42d."]}, "run_times": {"this_property": ["r²SCAN+rVV10 finite-difference Γ-point phonons with their ground state (16 atoms, 72 k-points): 11 min on 16 vCPUs (Intel Xeon).", "r²SCAN DFPT permittivity and Born charges with their ground state (16 atoms, 72 k-points, further k-points of its own for the field's response): 4.2 min on 16 vCPUs (Intel Xeon).", "r²SCAN+rVV10 single point with Berry-phase polarisation, 7 runs (16 atoms, 180 k-points): 29 to 79 s each on 16 vCPUs (Intel Xeon), summing to 6.6 min.", "Together these used 5.8 vCPU-hours."]}}